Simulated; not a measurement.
{"formula": "Rb2K3OsO6", "space_group": "C2/m", "property": "altermagnetism and spin splitting", "method": {"name": "r²SCAN", "program": "dft", "known_error": "Its classing of a given order agreed with a second analysis for all 137 antiferromagnets in our tests, so it is as sure as the calculated order and structure."}, "notes": ["These values belong to the calculated collinear order, which may well not be the real one, and another order would have others.", "In the calculated order, spins are opposed in all of the Os–Os pairs at 6.14 Å and in none at 6.55 Å. The real crystal's pattern can be another.", "The values leave out spin–orbit coupling.", "The remaining notes are on the crystal's structure and ground state.", "The magnetic orders were compared without spin–orbit coupling, which is strong on Os, and can change which is lowest.", "r²SCAN can choose the wrong magnetic order, or give one to a crystal that really has none."], "caution": "The crystal's structure or ground state is in some doubt; see the notes after the results.", "values": {"is_altermagnet": false, "largest_spin_moment_within_a_sphere_μB": 0.4}, "structure": {"cell": {"a": 6.572, "b": 11.328, "c": 6.14, "beta": 111.2}, "sites": [["Rb", "4g", 0, 0.1669, 0], ["K", "2c", 0, 0, 0.5], ["K", "4h", 0, 0.3381, 0.5], ["Os", "2b", 0, 0.5, 0], ["O", "4i", 0.3292, 0, 0.1847], ["O", "8j", 0.1842, 0.3797, 0.1982]], "relaxed_in": "r²SCAN", "starting_structure": "a calculated one from the Alexandria database"}, "ground_state": {"method": "r²SCAN", "program": "dft", "energy_above_hull_meV_per_atom": 12, "magnetic_order": "antiferromagnetic"}, "notes_on_the_results": {"notes": ["It isn't an altermagnet, since a translation takes one spin's atoms to the other's, which makes the two spins' bands the same at every k-point. None of the orders that were searched is one.", "The remaining notes are on the crystal's structure and ground state.", "Without a U, the gap in r²SCAN of a compound with moments on an open d shell can be several times too narrow."]}}